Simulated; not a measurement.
{"formula": "Ba2HfO4", "space_group": "I4/mmm", "property": "pair of antisites", "of": {"defect": "Ba and Hf on each other's sites", "charge": 0}, "method": {"name": "r²SCAN supercell, relaxed in a fixed cell", "program": "dft", "known_error": "It wasn't checked against measurement; in our tests larger cells changed it by up to 0.52 eV, and may change it by more where the two atoms aren't neighbours or leave their sites."}, "notes": ["Only the neutral defect was calculated, though in a crystal with a gap a charged one may cost less.", "The values leave out spin–orbit coupling.", "The remaining notes are on the crystal's structure and ground state.", "The gap in r²SCAN is typically 20 to 30% too narrow, by our tests."], "caution": "Some of these results are doubtful; see the notes after them.", "structure": {"cell": {"a": 4.166, "c": 13.482}, "sites": [["Ba", "4e", 0, 0, 0.3524], ["Hf", "2a", 0, 0, 0], ["O", "4c", 0, 0.5, 0], ["O", "4e", 0, 0, 0.1561]], "relaxed_in": "r²SCAN", "starting_structure": "a calculated one from the Materials Project"}, "values": {"energy_to_exchange_two_nearby_atoms_eV": null}, "ground_state": {"method": "r²SCAN", "program": "dft", "energy_above_hull_meV_per_atom": 0, "magnetic_order": "none"}, "notes_on_the_results": {"notes": ["Its energy isn't settled. One Ba lies 5.8 Å away, about as far as the supercell reaches, yet its bond to one O, which is 4.7 Å from the defect, goes from 2.95 to 3.45 Å. So the distortion may be that of the defect and its copies together, and a lone one's may differ. In a supercell of 63 atoms that repeats every 11.1 Å, the calculation gave 5.99 eV for the exchange of Ba–Hf (3.56 Å). A lone swap's energy in this crystal may be very different, so nothing here counts as a value. A learned potential (PET-OMat) gave DFT its first guess."]}, "run_times": {"this_property": ["The learned potential PET-OMat, relaxations of a supercell with an antisite pair (63 atoms, 1 defect position): 57 s on 16 vCPUs (AMD EPYC).", "r²SCAN relaxation in a fixed cell, 3 runs (63 atoms, 2×2×2 k-mesh, 6 steps): 38 to 48 s each on 16 vCPUs (AMD EPYC), summing to 2.1 min.", "r²SCAN single point, 5 runs (63 atoms): from 32 s (2×2×2 k-mesh, spin-polarised) to 52 s (16 k-points) on 16 vCPUs (AMD EPYC), summing to 3.7 min.", "r²SCAN single point, 2 runs (7 atoms): 5 s (144 k-points) and 5 s (72 k-points) on 4 vCPUs (AMD EPYC).", "Together these used 1.8 vCPU-hours.", "Its runs, timed or not, include those on the perfect crystal."]}}